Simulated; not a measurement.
{"material": "amorphous Al₃₆Mg₂₉Hf₂₅Ti₁₀ oxide", "family": "amorphous high-κ oxides", "design": {"base": "Al", "second": "Mg", "second_percent": 29, "third": "Ti", "third_percent": 10, "fourth": "Hf", "fourth_percent": 25, "nitrogen": 0}, "nominal_atomic_percent": {"Al": 14.23, "Hf": 9.88, "Mg": 11.46, "O": 60.47, "Ti": 3.95}, "method": "One cell of this glass, which learned potentials quenched from the melt and DFT then relaxed. One cell's values scatter about the glass's. Springs kept the hot anions from pairing. So fast a quench leaves more disorder than a real glass has, and the composition may really crystallise or unmix. VASP then calculated the cells in r²SCAN+rVV10 at one k-point, without spin. A cell counts as relaxed if no force is over 0.15 eV/Å. A learned potential proposes how the ions follow a strain or a field, and directions in which it slides are pinned. That can leave one cell's modulus a fifth too high. The moduli are Voigt's averages, an upper bound. Neighbours are counted within 1.32 times the cation's usual distance to its three nearest anions, and their means are over the cations. The mean bond length averages each kind of bond's median. The formation energy is from the elements' crystals and molecules, whose runs had their own cutoff and k-meshes, with no correction. The electrons' responses are plain r²SCAN's. The spectrum is of independent electrons on a finer mesh, with the empty bands raised by HSE06's shift. Tauc's line is fitted where α is 30,000 to 200,000 per cm, and no gap is given where it ends well below the cells' lowest transitions. The index is at 633 nm, from ε∞ in a finite field, with that spectrum's dispersion.", "check_against_measurements": {"summary": "Against measurements on dense films and bulk glasses of oxides and oxynitrides, this method's mean error, and its root-mean-square error in a change, were: density 1% low and 5% (45 cases); Young's modulus 18% low and 21% (29 cases); index 1% high and 3% (34 cases); dielectric constant κ 3% low and 37% (76 cases); Tauc gap 13% low and 23% (31 cases, and 1 with no value). Over amorphous materials of all sorts, they were 1% high and 2% for 50 bond lengths, and 1% high and 13% for 53 coordination numbers. No formation energy or thermal conductivity was compared.", "properties": {"density": {"bar": "met", "least_change_taken_as_resolved": "12%"}, "Young's modulus": {"bar": "missed, with an error in a change of 21% (23% among films), against a bar of 11% and 64% for predicting no change", "least_change_taken_as_resolved": "26%"}, "refractive index": {"bar": "missed, with an error in a change of 4.1% among films, against a bar of 3.5% and 19% for predicting no change", "least_change_taken_as_resolved": "7%"}, "dielectric constant κ": {"bar": "missed, with an error in a change of 37% (45% among films), against a bar of 15% and 90% for predicting no change", "least_change_taken_as_resolved": "57%"}, "Tauc gap": {"bar": "missed, with an error in a change of 23%, against a bar of 9% and 39% for predicting no change", "least_change_taken_as_resolved": "26%"}, "mean bond length": {"bar": "missed, with an error in a change of 2.7% among films, against a bar of 2% and 22% for predicting no change", "least_change_taken_as_resolved": "4%"}, "mean coordination number": {"bar": "missed, with an error in a change of 13% (15% among films), against a bar of 10% and 69% for predicting no change", "least_change_taken_as_resolved": "17%"}}}, "atoms_in_the_cell": {"Al": 14, "Hf": 10, "Mg": 11, "O": 60, "Ti": 4}, "density_g_per_cm3": 5.052, "youngs_modulus_gpa": 131.094, "mean_coordination": 5.282, "mean_bond_length_angstrom": 1.982, "formation_energy_ev_per_atom": -3.304, "static_dielectric_constant": 12.928, "refractive_index": 1.847, "tauc_gap_ev": 4.52, "bulk_modulus_gpa": 116.327, "shear_modulus_gpa": 49.953, "electronic_dielectric_constant": 3.325, "hse06_gap_between_levels_at_gamma_ev": 4.785, "failures": [], "structure_from_the_learned_potential": {"cubic_cell_side_angstrom": 10.57, "positions_angstrom": {"Al": [[9.854, 7.846, 6.045], [1.251, 5.258, 6.289], [4.55, 8.96, 7.373], [1.475, 2.594, 6.653], [9.444, 1.295, 2.599], [7.912, 6.915, 8.687], [10.398, 6.749, 0.266], [5.683, 8.031, 10.118], [8.028, 3.026, 4.096], [0.387, 8.812, 9.05], [9.598, 0.857, 5.931], [1.589, 6.2, 3.452], [4.932, 5.877, 9.025], [4.057, 0.539, 2.32]], "Hf": [[8.415, 9.171, 0.25], [5.862, 5.089, 3.553], [2.078, 4.268, 9.275], [2.724, 0.939, 9.473], [3.1, 8.289, 4.55], [6.013, 3.777, 6.253], [5.603, 8.258, 2.523], [1.463, 1.483, 1.602], [9.079, 3.483, 7.897], [6.735, 8.003, 5.602]], "Mg": [[7.873, 4.626, 10.412], [3.107, 3.624, 3.772], [4.542, 3.266, 0.546], [8.549, 5.573, 5.476], [3.67, 5.838, 1.463], [0.293, 4.488, 1.698], [2.595, 8.639, 1.011], [9.531, 1.164, 9.718], [0.127, 8.825, 3.118], [3.908, 5.869, 6.298], [8.098, 9.735, 7.77]], "O": [[4.295, 10.268, 8.609], [5.167, 4.994, 7.589], [6.843, 6.624, 2.45], [3.813, 5.039, 10.103], [2.483, 2.41, 8.073], [8.234, 7.576, 7.016], [4.42, 6.85, 3.438], [9.366, 7.409, 9.606], [9.523, 9.861, 9.231], [1.028, 8.78, 4.95], [8.159, 4.784, 3.601], [4.696, 4.328, 2.188], [6.298, 3.16, 4.306], [9.022, 1.467, 7.481], [1.731, 3.734, 5.369], [6.444, 6.31, 9.896], [5.534, 1.159, 1.691], [6.521, 3.343, 0.323], [9.446, 8.043, 1.658], [0.477, 8.214, 7.388], [0.003, 2.67, 2.162], [9.174, 5.559, 1.045], [7.98, 2.346, 2.413], [4.627, 7.634, 8.655], [6.588, 5.943, 5.409], [7.157, 0.719, 9.667], [6.488, 9.008, 0.882], [8.172, 5.175, 8.423], [1.92, 7.809, 2.738], [3.111, 9.567, 6.247], [0.878, 5.303, 10.468], [6.614, 9.055, 3.982], [2.184, 4.91, 2.485], [4.322, 7.679, 0.791], [4.026, 9.566, 3.193], [2.425, 5.45, 7.632], [2.257, 6.379, 5.092], [9.021, 3.024, 9.801], [7.183, 8.554, 9.194], [4.607, 1.918, 9.66], [10.497, 5.933, 3.172], [6.231, 9.53, 6.921], [3.01, 0.03, 0.905], [8.806, 7.476, 4.479], [8.13, 3.693, 6.015], [3.011, 1.793, 2.951], [10.296, 6.051, 6.103], [2.508, 2.817, 0.221], [4.63, 7.725, 5.956], [0.449, 3.799, 7.597], [8.724, 0.44, 1.086], [0.287, 0.137, 2.644], [1.634, 10.046, 8.445], [0.831, 1.012, 10.321], [4.427, 4.463, 5.045], [1.069, 8.069, 10.504], [0.824, 1.031, 6.146], [5.942, 2.068, 7.185], [9.122, 1.611, 4.428], [9.402, 9.711, 6.113]], "Ti": [[8.748, 6.409, 2.749], [7.045, 1.745, 0.91], [5.681, 0.99, 8.612], [1.314, 9.767, 6.592]]}}, "structure_relaxed_by_dft": {"cubic_cell_side_angstrom": 10.559, "positions_angstrom": {"Al": [[9.854, 7.842, 6.035], [1.258, 5.257, 6.283], [4.551, 8.955, 7.353], [1.469, 2.586, 6.653], [9.428, 1.293, 2.591], [7.898, 6.906, 8.674], [10.38, 6.739, 0.271], [5.673, 8.037, 10.099], [8.014, 3.018, 4.091], [0.388, 8.803, 9.049], [9.581, 0.846, 5.918], [1.584, 6.188, 3.451], [4.912, 5.879, 9.022], [4.064, 0.539, 2.329]], "Hf": [[8.402, 9.158, 0.238], [5.85, 5.085, 3.546], [2.072, 4.255, 9.267], [2.731, 0.933, 9.471], [3.102, 8.277, 4.546], [6.015, 3.8, 6.242], [5.596, 8.252, 2.515], [1.462, 1.473, 1.611], [9.061, 3.462, 7.895], [6.754, 7.998, 5.591]], "Mg": [[7.859, 4.625, 10.394], [3.105, 3.62, 3.769], [4.533, 3.265, 0.542], [8.554, 5.563, 5.457], [3.659, 5.828, 1.461], [0.28, 4.482, 1.701], [2.589, 8.628, 1.011], [9.536, 1.163, 9.73], [0.122, 8.808, 3.118], [3.907, 5.871, 6.298], [8.085, 9.752, 7.762]], "O": [[4.289, 10.262, 8.587], [5.161, 4.998, 7.588], [6.83, 6.615, 2.435], [3.8, 5.032, 10.094], [2.475, 2.402, 8.072], [8.233, 7.557, 7.009], [4.409, 6.838, 3.425], [9.344, 7.404, 9.603], [9.514, 9.854, 9.214], [1.011, 8.758, 4.958], [8.154, 4.774, 3.585], [4.695, 4.322, 2.176], [6.287, 3.164, 4.305], [9.001, 1.455, 7.47], [1.73, 3.73, 5.369], [6.429, 6.312, 9.884], [5.536, 1.151, 1.685], [6.509, 3.34, 0.312], [9.425, 8.041, 1.661], [0.478, 8.204, 7.387], [0.001, 2.664, 2.16], [9.15, 5.556, 1.039], [7.968, 2.351, 2.403], [4.616, 7.633, 8.634], [6.59, 5.927, 5.406], [7.151, 0.71, 9.655], [6.479, 9.004, 0.877], [8.152, 5.163, 8.405], [1.923, 7.801, 2.744], [3.111, 9.549, 6.246], [0.867, 5.294, 10.458], [6.623, 9.044, 3.965], [2.179, 4.896, 2.485], [4.317, 7.67, 0.787], [4.027, 9.557, 3.205], [2.429, 5.438, 7.626], [2.263, 6.37, 5.088], [9.006, 3.016, 9.806], [7.172, 8.552, 9.17], [4.603, 1.914, 9.658], [10.482, 5.945, 3.15], [6.231, 9.523, 6.903], [3.022, 0.03, 0.91], [8.785, 7.462, 4.477], [8.136, 3.687, 5.999], [3.017, 1.796, 2.949], [10.297, 6.05, 6.088], [2.504, 2.807, 0.216], [4.638, 7.717, 5.934], [0.439, 3.786, 7.596], [8.718, 0.441, 1.079], [0.279, 0.128, 2.644], [1.637, 10.03, 8.44], [0.836, 1.0, 10.315], [4.419, 4.466, 5.043], [1.061, 8.06, 10.505], [0.817, 1.025, 6.14], [5.965, 2.09, 7.2], [9.104, 1.602, 4.417], [9.369, 9.691, 6.106]], "Ti": [[8.721, 6.407, 2.739], [7.039, 1.746, 0.898], [5.678, 0.994, 8.602], [1.316, 9.751, 6.596]]}}, "run_times": ["melt and quench on the learned potential PET-MAD-S 1.6 (with VASP's single points, to correct its pressure), 6 runs (96 to 101 atoms): 5,553 to 8,705 s each on 4 vCPUs (AMD EPYC).", "r²SCAN+rVV10 relaxation in VASP, 6 runs (96 to 101 atoms): 369 to 805 s each on 16 vCPUs (AMD EPYC).", "r²SCAN response to a field in VASP, 4 runs (96 to 101 atoms): 717 to 1,327 s each on 16 vCPUs (AMD EPYC, Intel Xeon).", "r²SCAN+rVV10 force constants in VASP, 4 runs (96 to 101 atoms): 701 to 838 s each on 16 vCPUs (AMD EPYC).", "r²SCAN+rVV10 elastic constants in VASP, 6 runs (96 to 101 atoms): 942 to 1,488 s each on 16 vCPUs (AMD EPYC).", "HSE06 levels in VASP, 4 runs (96 to 101 atoms): 104 to 256 s each on 16 vCPUs (AMD EPYC, Intel Xeon).", "r²SCAN optical spectrum in VASP, 4 runs (96 to 101 atoms): 516 to 797 s each on 16 vCPUs (AMD EPYC, Intel Xeon)."]}